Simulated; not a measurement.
{"formula": "YAlTe2", "space_group": "Pm", "property": "electronic permittivity and Born charges", "method": {"name": "HSE06 perturbation theory, with the ions held, on the structure from r²SCAN+rVV10", "program": "dft", "known_error": "In our tests of HSE06 on 19 crystals without moments, the electronic permittivity was typically 2% from the measured one, and at worst 35% too low."}, "notes": ["The indices and the reflectance, at normal incidence, hold well below the gap and above the vibrations, and the polarisability is by Clausius and Mossotti's relation. A single permittivity is a mean over directions, and the single index and the reflectance follow from the mean electronic permittivity. The principal indices are listed lowest first, and the birefringence is their spread.", "Tensors have x along a and y in the plane of a and b, and a Born tensor is that of the atom at its site's listed position, with a row for each direction of the field. An element's sites are numbered in the structure's order.", "The structure's stability wasn't tested in HSE06."], "caution": "Some of these results are doubtful; see the notes after them.", "values": {"electronic_permittivity": 21.8, "refractive_index": 4.67, "principal_refractive_indices": [3.638, 4.358, 5.752], "birefringence": 2.114, "reflectance_below_the_gap": 0.419, "electronic_polarisability_Å3_per_formula_unit": 22.1, "electronic_permittivity_tensor": [[19.0, 0, -0.4], [0, 33.1, 0], [-0.4, 0, 13.3]], "born_charges_e": [{"site": "Y", "mean": 3.46, "tensor": [[2.68, 0, 0.15], [0, 5.06, 0], [0.2, 0, 2.65]]}, {"site": "Al", "mean": 2.84, "tensor": [[3.77, 0, -0.2], [0, 2.95, 0], [-0.23, 0, 1.8]]}, {"site": "Te1", "mean": -3.9, "tensor": [[-4.16, 0, -0.17], [0, -5.32, 0], [-0.03, 0, -2.23]]}, {"site": "Te2", "mean": -2.4, "tensor": [[-2.29, 0, 0.22], [0, -2.69, 0], [0.06, 0, -2.22]]}]}, "structure": {"cell": {"a": 4.261, "b": 4.252, "c": 6.21, "beta": 109.81}, "sites": [["Y", "1a", 0, 0, 0], ["Al", "1b", 0.2663, 0.5, 0.384], ["Te", "1a", 0.715, 0, 0.4076], ["Te", "1b", 0.4199, 0.5, 0.8376]], "relaxed_in": "r²SCAN+rVV10", "starting_structure": "a calculated one from the Alexandria database"}, "ground_state": {"method": "r²SCAN+rVV10", "program": "dft", "energy_above_hull_meV_per_atom": 85, "magnetic_order": "none"}, "notes_on_the_results": {"notes": ["The field's first k-mesh was too coarse, so HSE06's response is from a finer one.", "Where the gap without exact exchange is narrow or closed, as it is here, HSE06's electronic permittivity can be far off.", "Spin–orbit coupling closes the gap in r²SCAN+rVV10, so these values, which leave it out, may be far off.", "The remaining notes are on the crystal's structure and ground state.", "In r²SCAN+rVV10, a gap as narrow as this crystal's is often half the real one, or less."]}, "run_times": {"this_property": ["HSE06 single point (4 atoms, 72 k-points): 20 s on 16 vCPUs (Intel Xeon).", "HSE06 DFPT permittivity and Born charges with their ground state, 2 runs (4 atoms): 8.1 min (72 k-points, 1,344-point non-uniform k-mesh for the field's response in a reduced basis, 18-point k-mesh for the exact exchange in that response) and 16 min (288 k-points, 1,792-point non-uniform k-mesh for the field's response in a reduced basis, 3×3×3 k-mesh for the exact exchange in that response) on 32 vCPUs (Intel Xeon).", "Together these used 13 vCPU-hours."]}}